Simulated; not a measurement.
{"material": "amorphous SiO₂/largely crystalline HfO₂ with an oxide layer of 75% Ge and 25% Y", "family": "dipole layers between amorphous silica and largely crystalline hafnia", "design": {"dopant": "Ge", "codopant": "Y", "share": 25}, "added_cations_1e14_per_cm2": {"Ge": 5.44, "Y": 1.81}, "method": "Learned potentials made this structure. NEP89 quenched the two films, and PET-MAD relaxed them, and then, with every mass set to 25 u, melted the middle of the stack at 5000 K, held it at 3200 K for 4.5 ps, cooled it to 1400 K in 9 ps and then to 100 K, and relaxed it. r²SCAN at 500 eV (PAW, Γ point, dipole correction) then relaxed it for up to 12 steps, towards 0.12 eV/Å. Atoms tagged 0 stayed where the potentials put them, and those tagged 2 moved as one body. The undoped stacks' and crystalline oxides' values were calculated beforehand in the DFT code, with the same PAW files. A threshold shift is the vacuum step of a blank, which is the same stack with a layer of HfO₂, less this stack's.", "check_against_measurements": "This method missed its check: for six elements, differences between mean shifts were 0.32 V off, where 0.25 was allowed and predicting no change gives 0.44. That supports a large change's direction, and not its size. The other quantities are unchecked. No measured shift was compared for Ge. Measured with Y alone, in other stacks: −0.14 V for 0.1 nm of its oxide, and −0.22 V for 0.7 nm (Zheng et al., IEEE Transactions on Electron Devices, 2022).", "limits": "There is no silicon channel, gate metal or fixed charge, and the layer was put at the interface by hand. The potentials have no explicit long-range electrostatics. PET-MAD's energies favour large dipoles more than r²SCAN's do, so it probably exaggerates differences between layers. The slab's free faces can set its gap. The melt's height is fixed by an assumed volume for each oxide, which the added thickness mostly repeats.", "note": "This is one small glass. Its step scatters from glass to glass by 0.6 to 1.2 V, depending on the layer, so only the mean of many is a prediction. A state's shares are as the DFT code divides it among the atoms, and another division would give other shares.", "zero_of_the_shifts": "The blank only adds HfO₂ to HfO₂, which should shift nothing, yet its vacuum step lies 0.26 ± 0.05 V from that of the stack with no layer, for an unknown cause. So the zero of these shifts is unsure by about that much, and those from the blank were mostly more negative than the measured ones. This layer's mean shift is negative from the blank and positive from the stack with no layer, so the calculation doesn't show which way it moves a threshold.", "threshold_shift_of_all_cells_V": {"mean": -0.084, "standard_error": 0.071, "cells": 126, "mean_from_the_stack_with_no_layer": 0.177}, "r2SCAN": {"vacuum_step_hafnia_less_silica_eV": -2.333, "slab_gap_eV": 3.235, "highest_filled_state_shares": {"O": 0.95, "Si": 0.03, "Hf": 0.0, "Ge": 0.0, "Y": 0.02}, "lowest_empty_state_shares": {"O": 0.54, "Si": 0.01, "Hf": 0.25, "Ge": 0.18, "Y": 0.01}, "threshold_shift_V": 0.542, "largest_force_left_eV_per_angstrom": 0.113, "dopants": {"Ge": {"effective_coordination_number": 4.1, "oxygen_bond_angstrom": 1.775, "share_of_its_oxygens_on_Si": 0.22, "share_of_its_oxygens_on_Hf": 0.65}, "Y": {"effective_coordination_number": 5.56, "oxygen_bond_angstrom": 2.253, "share_of_its_oxygens_on_Si": 0.36, "share_of_its_oxygens_on_Hf": 0.55}}, "Si_O_Si_bridges": 44, "oxygens_on_one_Si": 8, "O_O_bonds": 0}, "structure_from_the_learned_potentials": {"cell_angstrom": [10.5, 10.5, 29.0], "elements": "O O Si O Si O Si O O O O Si O Si O O Si O O O O O O Si O O O O Si O O O Si Si Si O O Si O O Si O Si O O Si Si O O Si O Si Si O Si Si O O O O O O O O O O O Si O O Si Si Hf O O Hf O Hf Hf O O O O O O Hf O Hf O O O O O Hf Hf O Hf Hf O O Hf Hf O O Hf Hf Hf O O Hf O Hf O O O O O O Hf Hf O O O Hf O Hf O O O O O O O O O O O O Hf O O O Hf Hf O O Ge Y Ge O O Ge Ge O O O Ge O O O Ge O O O O O Y", "tags": "11100011000100101010111111001111011110100100110001010000101110011011010122222211221222221121222212211121121121211122221212121121112111112112112111111111111111111111111", "positions_angstrom": [[6.567, 2.935, 10.366], [2.39, 4.897, 9.872], [1.28, 5.778, 10.595], [10.055, 2.446, 9.045], [4.059, 4.326, 6.095], [10.076, 6.903, 7.887], [2.583, 7.417, 12.782], [7.958, 9.616, 12.385], [9.13, 8.247, 6.008], [6.52, 6.773, 7.85], [8.006, 0.011, 5.94], [4.591, 9.039, 10.806], [5.602, 4.932, 6.029], [1.937, 6.441, 5.787], [1.195, 7.217, 9.822], [5.473, 0.71, 6.678], [6.878, 5.543, 12.242], [7.048, 4.171, 8.082], [7.776, 6.658, 12.943], [9.766, 10.467, 7.793], [8.859, 0.168, 10.12], [5.406, 8.014, 9.851], [4.249, 10.355, 9.904], [3.239, 1.08, 9.554], [4.959, 4.855, 9.606], [10.141, 5.969, 13.657], [3.003, 5.303, 5.249], [2.064, 6.485, 7.413], [8.92, 9.3, 11.075], [8.9, 2.832, 11.404], [3.624, 2.646, 9.87], [7.109, 4.027, 12.778], [3.913, 1.186, 6.522], [9.253, 7.262, 13.157], [6.476, 4.356, 9.618], [5.441, 9.642, 12.008], [1.781, 6.216, 12.074], [9.46, 9.825, 6.303], [7.143, 5.478, 10.625], [7.665, 1.368, 8.135], [1.809, 9.397, 6.045], [8.03, 8.233, 9.981], [6.841, 5.403, 7.027], [6.835, 9.361, 8.054], [9.759, 7.976, 11.802], [10.219, 3.176, 10.556], [6.793, 7.977, 8.909], [0.389, 10.054, 5.52], [3.007, 0.001, 5.812], [6.614, 10.382, 12.778], [3.948, 2.685, 5.803], [3.593, 4.139, 9.176], [1.074, 7.456, 8.248], [0.328, 6.162, 5.482], [9.141, 1.09, 8.81], [9.542, 6.713, 6.36], [8.069, 8.988, 20.049], [3.537, 4.511, 7.576], [6.801, 1.449, 12.458], [6.15, 10.342, 14.33], [10.467, 4.8, 10.532], [3.166, 1.264, 7.967], [1.465, 8.93, 7.608], [0.869, 2.48, 11.426], [3.37, 8.272, 11.657], [2.218, 7.992, 5.283], [10.384, 10.362, 11.949], [7.35, 2.772, 11.776], [8.254, 5.712, 6.247], [1.89, 0.542, 10.258], [6.946, 0.243, 7.184], [1.161, 0.879, 11.683], [10.062, 8.829, 23.313], [3.058, 2.332, 21.744], [8.307, 4.736, 23.74], [8.31, 0.922, 22.225], [10.056, 2.334, 21.742], [4.809, 0.922, 22.228], [5.126, 4.955, 17.595], [9.715, 9.742, 18.376], [3.058, 7.58, 21.728], [1.31, 9.974, 23.745], [9.167, 10.49, 15.829], [8.313, 9.978, 23.746], [10.06, 5.053, 21.925], [6.56, 8.831, 23.317], [6.558, 10.307, 21.936], [1.311, 6.168, 22.208], [8.354, 3.669, 19.769], [7.243, 1.179, 18.026], [4.806, 9.978, 23.751], [6.784, 2.336, 15.413], [10.065, 7.58, 21.725], [3.06, 3.585, 23.326], [6.559, 3.589, 23.321], [8.308, 2.292, 23.697], [3.208, 2.184, 19.64], [10.058, 3.586, 23.324], [10.061, 10.307, 21.93], [8.675, 6.165, 16.192], [5.258, 8.768, 16.804], [9.081, 8.507, 16.453], [4.811, 2.29, 23.701], [4.925, 1.224, 20.13], [6.506, 7.674, 19.637], [1.31, 0.921, 22.224], [10.23, 2.791, 19.654], [1.273, 6.534, 19.929], [1.31, 7.532, 23.684], [10.27, 8.102, 19.684], [1.31, 4.73, 23.742], [1.594, 4.954, 17.972], [1.608, 8.282, 13.874], [4.844, 6.493, 20.187], [6.56, 5.054, 21.92], [8.312, 7.538, 23.679], [6.555, 2.333, 21.741], [3.062, 5.05, 21.928], [3.141, 7.532, 19.552], [8.31, 6.171, 22.206], [10.23, 1.73, 17.992], [4.811, 4.734, 23.742], [8.139, 6.365, 20.058], [3.059, 8.829, 23.316], [1.294, 1.142, 20.017], [8.356, 5.367, 18.309], [1.305, 2.287, 23.698], [0.711, 8.886, 16.329], [6.41, 6.454, 17.986], [1.594, 8.97, 19.118], [6.562, 7.583, 21.727], [6.914, 3.929, 17.802], [1.689, 3.668, 19.534], [8.37, 1.132, 20.137], [1.359, 0.954, 15.908], [7.297, 8.973, 17.596], [4.813, 7.537, 23.679], [4.788, 8.633, 18.834], [6.652, 2.519, 19.481], [3.06, 10.305, 21.932], [9.62, 7.208, 18.113], [3.313, 6.031, 18.159], [4.81, 6.169, 22.207], [1.021, 0.15, 17.862], [9.299, 8.27, 14.449], [10.159, 4.476, 18.225], [5.553, 1.182, 15.323], [8.67, 2.074, 16.292], [1.904, 7.696, 15.606], [1.088, 6.132, 16.083], [2.856, 1.206, 17.878], [2.727, 2.001, 16.226], [9.965, 5.376, 15.287], [9.911, 3.69, 15.474], [3.344, 6.769, 14.113], [5.39, 5.932, 12.795], [5.03, 6.319, 14.466], [1.914, 0.703, 13.078], [4.003, 2.028, 15.068], [5.044, 0.155, 16.647], [8.07, 10.332, 18.868], [4.687, 3.474, 18.961], [2.474, 3.646, 16.792], [3.304, 8.2, 16.481], [5.829, 7.648, 15.246], [4.934, 5.048, 15.66], [0.342, 10.186, 14.182]]}, "structure_after_r2SCAN": {"cell_angstrom": [10.5, 10.5, 29.0], "elements": "O O Si O Si O Si O O O O Si O Si O O Si O O O O O O Si O O O O Si O O O Si Si Si O O Si O O Si O Si O O Si Si O O Si O Si Si O Si Si O O O O O O O O O O O Si O O Si Si Hf O O Hf O Hf Hf O O O O O O Hf O Hf O O O O O Hf Hf O Hf Hf O O Hf Hf O O Hf Hf Hf O O Hf O Hf O O O O O O Hf Hf O O O Hf O Hf O O O O O O O O O O O O Hf O O O Hf Hf O O Ge Y Ge O O Ge Ge O O O Ge O O O Ge O O O O O Y", "tags": "11100011000100101010111111001111011110100100110001010000101110011011010122222211221222221121222212211121121121211122221212121121112111112112112111111111111111111111111", "positions_angstrom": [[6.604, 2.922, 10.338], [2.35, 4.802, 9.803], [1.327, 5.741, 10.565], [10.055, 2.446, 9.045], [4.059, 4.326, 6.095], [10.076, 6.903, 7.887], [2.724, 7.408, 12.656], [8.026, 9.585, 12.355], [9.13, 8.247, 6.008], [6.52, 6.773, 7.85], [8.006, 0.011, 5.94], [4.664, 9.078, 10.792], [5.602, 4.932, 6.029], [1.937, 6.441, 5.787], [1.229, 7.187, 9.816], [5.473, 0.71, 6.678], [6.996, 5.55, 12.155], [7.048, 4.171, 8.082], [7.976, 6.578, 12.882], [9.766, 10.467, 7.793], [8.856, 0.173, 10.118], [5.434, 8.026, 9.847], [4.383, 10.433, 9.942], [3.329, 1.1, 9.54], [4.978, 4.872, 9.63], [10.4, 6.026, 13.465], [3.003, 5.303, 5.249], [2.064, 6.485, 7.413], [8.932, 9.279, 11.006], [8.935, 2.803, 11.434], [3.732, 2.648, 9.858], [7.087, 4.027, 12.708], [3.913, 1.186, 6.522], [9.423, 7.264, 13.027], [6.491, 4.348, 9.604], [5.48, 9.568, 12.079], [1.997, 6.145, 11.995], [9.46, 9.825, 6.303], [7.236, 5.468, 10.546], [7.665, 1.368, 8.135], [1.809, 9.397, 6.045], [8.045, 8.225, 9.959], [6.841, 5.403, 7.027], [6.835, 9.361, 8.054], [9.855, 8.007, 11.666], [10.229, 3.187, 10.547], [6.793, 7.977, 8.909], [0.389, 10.054, 5.52], [3.007, 0.001, 5.812], [6.687, 10.335, 12.771], [3.948, 2.685, 5.803], [3.629, 4.133, 9.163], [1.074, 7.456, 8.248], [0.328, 6.162, 5.482], [9.141, 1.09, 8.81], [9.542, 6.713, 6.36], [8.512, 9.104, 19.814], [3.537, 4.511, 7.576], [6.804, 1.409, 12.424], [6.3, 10.336, 14.367], [10.47, 4.816, 10.56], [3.166, 1.264, 7.967], [1.465, 8.93, 7.608], [0.928, 2.512, 11.358], [3.408, 8.307, 11.524], [2.218, 7.992, 5.283], [10.481, 10.425, 11.888], [7.366, 2.746, 11.752], [8.254, 5.712, 6.247], [1.961, 0.547, 10.177], [6.946, 0.243, 7.184], [1.251, 0.921, 11.586], [10.516, 8.942, 23.024], [3.513, 2.445, 21.455], [8.762, 4.849, 23.451], [8.765, 1.035, 21.936], [10.511, 2.447, 21.452], [5.264, 1.035, 21.939], [5.566, 5.121, 17.423], [10.118, 9.845, 18.132], [3.513, 7.693, 21.439], [1.764, 10.087, 23.456], [9.438, 10.559, 15.629], [8.768, 10.091, 23.457], [10.515, 5.166, 21.636], [7.015, 8.944, 23.028], [7.013, 10.42, 21.646], [1.766, 6.281, 21.919], [8.785, 3.772, 19.515], [7.688, 1.299, 17.771], [5.261, 10.09, 23.461], [7.174, 2.436, 15.129], [10.52, 7.693, 21.436], [3.515, 3.698, 23.037], [7.014, 3.702, 23.032], [8.762, 2.405, 23.408], [3.644, 2.297, 19.35], [10.513, 3.699, 23.034], [10.516, 10.42, 21.64], [9.042, 6.149, 16.003], [5.561, 9.072, 16.507], [9.39, 8.574, 16.261], [5.266, 2.403, 23.412], [5.369, 1.335, 19.842], [6.949, 7.81, 19.332], [1.765, 1.034, 21.934], [10.674, 2.912, 19.375], [1.71, 6.634, 19.652], [1.764, 7.645, 23.394], [10.664, 8.199, 19.417], [1.765, 4.843, 23.452], [2.009, 5.074, 17.7], [1.764, 8.303, 13.691], [5.288, 6.595, 19.877], [7.014, 5.166, 21.631], [8.767, 7.651, 23.39], [7.01, 2.446, 21.452], [3.516, 5.163, 21.638], [3.559, 7.649, 19.262], [8.765, 6.284, 21.917], [10.626, 1.829, 17.749], [5.266, 4.848, 23.453], [8.605, 6.5, 19.807], [3.514, 8.942, 23.027], [1.734, 1.244, 19.747], [8.775, 5.439, 18.076], [1.76, 2.4, 23.409], [1.0, 8.955, 16.12], [6.924, 6.537, 17.759], [2.0, 9.071, 18.868], [7.016, 7.696, 21.438], [7.321, 4.008, 17.551], [2.142, 3.77, 19.25], [8.806, 1.244, 19.87], [1.672, 1.012, 15.679], [7.629, 9.099, 17.41], [5.268, 7.65, 23.39], [5.187, 8.728, 18.516], [7.074, 2.628, 19.204], [3.514, 10.418, 21.643], [10.0, 7.301, 17.861], [3.719, 6.181, 17.846], [5.265, 6.282, 21.917], [1.425, 0.252, 17.641], [9.489, 8.294, 14.291], [10.593, 4.571, 17.984], [5.864, 1.381, 15.186], [9.054, 2.167, 16.052], [2.232, 7.814, 15.401], [1.431, 6.232, 15.883], [3.203, 1.382, 17.591], [3.004, 2.12, 15.92], [10.347, 5.416, 15.087], [10.346, 3.726, 15.225], [3.541, 6.874, 14.038], [5.534, 6.079, 12.654], [5.257, 6.42, 14.342], [2.087, 0.775, 12.935], [4.301, 2.105, 14.776], [5.416, 0.495, 16.625], [8.492, 10.447, 18.62], [5.1, 3.615, 18.73], [2.753, 3.761, 16.463], [3.595, 8.527, 16.232], [6.087, 7.721, 15.112], [5.26, 5.122, 15.5], [0.563, 10.22, 14.03]]}, "run_times": ["melt and quench of 2 cells with the learned potential PET-MAD, 64 runs (167 atoms): 2,322 to 6,673 s each on 4 vCPUs (AMD EPYC, Intel Xeon).", "r²SCAN relaxation, 127 runs (167 atoms): 107 to 737 s each on 16 vCPUs (AMD EPYC, Intel Xeon).", "HSE06 single point, 4 runs (167 atoms): 471 to 529 s each on 16 vCPUs (AMD EPYC)."]}